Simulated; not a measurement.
{"formula": "Ba2YMoO6", "space_group": "I4/mmm", "property": "effective masses", "method": {"name": "r²SCAN+U without spin–orbit coupling or phonons, as the bare bands' conductivity masses, averaged over each edge's carriers at 300 K", "program": "The DFT code and BoltzTraP2 26.3.1"}, "notes": ["A carrier's mass is the harmonic mean over directions.", "The distance to the next band is the least at one k-point, among the states within 0.1 eV of the edge.", "The masses are averaged over magnetic domains.", "The moments are held in their order, which a real crystal may have lost at 300 K. Another order, even of nearly the same energy, can halve or double a heavy mass.", "The magnetic cell is 4 times as large as the crystal's primitive cell. That folds the bands, so the next band can be the same one, brought from another wavevector.", "These masses can depend strongly on the U, and with the same U two codes differed by a quarter in one of our tests. Real carriers in such a crystal may hop as small polarons, which are left out.", "The remaining notes are on the crystal's structure and ground state.", "The gap in r²SCAN+U may be too narrow, but a U on Mo or W can also open a gap in a crystal that is really a metal.", "r²SCAN+U can choose the wrong magnetic order, or give one to a crystal that really has none.", "A U can give moments to a compound with one d electron that really has none, as it does the metal SrVO₃, and VO₂, whose ions really pair.", "With a U, an order of the d orbitals can distort a crystal far more than it really does."], "caution": "Some of these results are doubtful; see the notes after them.", "structure": {"cell": {"a": 5.993, "c": 8.303}, "sites": [["Ba", "4d", 0, 0.5, 0.25], ["Y", "2a", 0, 0, 0], ["Mo", "2b", 0, 0, 0.5], ["O", "4e", 0, 0, 0.2701], ["O", "8h", 0.2623, 0.2623, 0]], "relaxed_in": "r²SCAN+U (U = 2.7 eV on Mo)", "starting_structure": "a calculated one from the Materials Cloud three-dimensional crystals database, as copied in the data set Massive Atomic Diversity"}, "values": {"electron_mass_mₑ": 1.3, "electron_masses_by_direction_mₑ": {"in the ab plane": 1.6, "along c": 0.91}, "electron_density_of_states_mass_mₑ": 2.1, "effective_density_of_conduction_states_at_300_K_per_cm3": 7.7e+19, "distance_to_the_next_conduction_band_of_its_spin_eV": 0.09, "hole_mass_mₑ": 6.5, "hole_masses_by_direction_mₑ": {"in the ab plane": 4.7, "along c": 34}, "hole_density_of_states_mass_mₑ": 8.3, "effective_density_of_valence_states_at_300_K_per_cm3": 6e+20, "distance_to_the_next_valence_band_of_its_spin_eV": 0.16}, "ground_state": {"method": "r²SCAN+U", "program": "dft", "energy_above_hull_meV_per_atom": 0, "magnetic_order": "antiferromagnetic"}, "notes_on_the_results": {"notes": ["The remaining notes are on the crystal's structure and ground state.", "The crystal's relaxation began in space group Fm-3m with 10 atoms in the primitive cell, and didn't keep that symmetry.", "Against the structure on which the magnetic orders were first compared, the lowest one's relaxation strains the crystal by up to 1.4% and shifts atoms by up to 0.05 Å."], "on_the_method": {"known_error": "We have no test on magnets or on bands as narrow as its holes', whose masses depend strongly on the functional and the U, and whose real carriers often hop as small polarons."}}, "run_times": {"this_property": ["r²SCAN+U single point with band energies, 6 runs (40 atoms, 128 k-points, spin-polarised): from 2.2 min (bands at 1 k-point) to 12 min (bands at 283 k-points) on 16 vCPUs, summing to 47 min.", "BoltzTraP2, band interpolation and Boltzmann transport (40 atoms, 10 bands, 572 irreducible k-points): 6 s on 4 vCPUs (AMD EPYC).", "Together these used 13 vCPU-hours."]}}